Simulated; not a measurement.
{"film": "amorphous InGaZnO₄ of low density (5.24 g/cm³)", "defect": "one added H", "method": "Plane-wave PAW DFT in VASP 6.6.1, with the potentials In_d, Ga_d_GW, Zn, O and H, at 450 eV, in a periodic amorphous cell of about 72 metal atoms, made self-consistent at the one k-point (¼, ¼, ¼). Each run begins with a rough one in PBEsol, which in a charged cell gives a BRMIX warning, as it starts from neutral atoms. Every run is a single point at a structure that r²SCAN relaxed in our DFT code, in a cell that a learned potential had quenched. A defect's structure is a minimum from a search about one site. It needn't be the lowest there, nor its charge the stable one. The cell has one defect for about 100 O, and a uniform background cancels any charge. Its O are matched to the perfect film's by the least movement, which also names any vacant site, and a distance from the defect is from the nearest of that site and its H. The O K edge is the absorption of X-rays by one O's 1s electron, in the dipole approximation, as the mean of three polarisations. The cell is made self-consistent, without spin, with a whole 1s electron or half of one taken from that O and from the cell, in the meta-GGA r²SCAN or LAK. With that density held, the empty levels are found at four special k-points. A line's energy is its level, plus the cost in total energy of the whole hole in the same functional, plus one constant for each method, which puts crystalline ZnO's highest peak at 537.6 eV, the median of seven published spectra, which span 1.1 eV. Lines are Gaussians, 1 eV wide at half height, and there are no vibrations or excitations of a second electron. Everything is for 528 to 548 eV. The edge is where the cross-section first reaches 0.25 Mb, the mean energy is weighted by it, and a peak is a maximum that stands out by 3% of the highest. An initial-state shift is the depth of r²SCAN's 1s level with no hole, less the mean in the perfect cell. For that, the levels of the half of the atoms that lie furthest from the defect are aligned with the perfect cell's. The O is the hydroxyl's, or at a vacancy the one within 4 Å whose level the vacancy changes most, up or down. It's compared with the O at the same site of the perfect film. A film's spectrum would be the mean over all its O. The initial-state shifts aren't corrected for the charged defect's periodic images or background. In, Ga and Zn count as bonded to O within 2.65, 2.35 and 2.5 Å, and to H within 2.45, 2.2 and 2.25, and H to O within 1.3.", "film's_making": "The film is modelled by 8 cubic, periodic and stoichiometric cells of 168 atoms, with no surface and no hydrogen of their own. A learned potential cooled each from a melt, at 10 K/ps from 1,900 to 700 K, in a swollen box that it then released, which left it less dense, with wider voids. r²SCAN relaxed the cells to zero pressure, though a cube keeps a shear stress of about 1 GPa, and aged them: it put a vacancy (neutral, and +2) or a proton at each O, or a hydride beside each metal atom, relaxed, undid that and relaxed again, and kept any form that was over 0.04 eV lower with no O–O or metal–metal bond. A wider search can still find lower ones. A sputtered or ALD film isn't made so, and its structure may differ.", "known_errors": "At three sites in r²SCAN with a whole hole, a 3×3×3 mesh in place of the four k-points changed the cross-section by 1% on average, and moved the edge and peaks by at most 0.1 eV, though a faint peak can come or go. No larger cell was tried, and no second code has repeated a spectrum.", "lab_check": "Six measured peaks of crystalline β-Ga₂O₃, In₂O₃ and Mg(OH)₂ were compared with our nearest ones. On the scale that we had fixed beforehand, from the highest peaks of ZnO and MgO, r²SCAN's with a whole hole were 1.0 eV off on average, or 30% of the peaks' spacing, which misses our bar of 15%. That matched different peaks of MgO, so after seeing the spectra we set the scale here on ZnO alone. On it the miss is 0.5 eV (15%) with a whole hole in either functional, which is no fresh test. Half a hole does as well on the oxides, but gives no separate first peak in the hydroxide. The heights weren't checked, and we found no measured spectrum of a film like these or of a defect.", "series": "O K edges: added H atoms in amorphous InGaZnO₄ of low density (5.24 g/cm³)", "cell": {"name": "cell 4, site 93", "atoms_with_no_defect": "In24 Ga24 Zn24 O96", "side_Å": 13.5, "film's_density_g/cm³": 5.24}, "charge": "+1", "hydrogen_is": "a hydroxyl", "atoms_within_4_Å_of_the_defect_or_described_below,_by_their_numbers_in_this_cell,_xyz_in_Å": "H 168: 0.00 0.00 0.00; O 116: -0.52 -0.71 -0.42; O 151: 0.04 1.69 1.32; Ga 26: 0.26 -1.07 -2.10; Zn 68: -2.38 -0.04 -0.86; O 93: 0.83 0.69 -2.42; Ga 37: -1.59 1.16 1.85; O 153: -1.69 -0.60 2.44; O 155: -2.71 1.52 0.34; O 117: 1.65 -2.19 -1.74; Ga 27: -2.13 -2.15 1.59; O 125: -2.11 0.36 -2.72; O 75: -3.05 -1.67 0.06; Zn 71: 1.33 1.78 2.70; In 19: 1.17 3.47 -0.06; Ga 38: 2.59 1.30 -2.35; O 79: -0.80 -3.39 1.49; Zn 48: -0.78 1.56 -3.39; O 73: -0.73 -1.98 -3.40", "O": "atom 116", "is": "a hydroxyl's O", "neighbours_(and_how_many_O_each_metal_has)": "Ga at 1.89 Å (4 O), Zn at 2.02 Å (4 O); H at 0.973 Å", "from_the_defect_Å": 0.97, "in_the_perfect_film": "Ga at 1.83 Å (4 O), Ga at 1.83 Å (4 O), Zn at 2.03 Å (4 O)", "moved_from_there_Å": 0.14, "initial-state_shift_in_r²SCAN_eV": 0.44, "of_which_the_change_from_the_perfect_film_eV": 0.73, "absorption_in_the_perfect_film": {"cross-section_in_Mb_at_every_0.5_eV_from_528_eV": {"r²SCAN, whole hole": "0.00 0.00 0.00 0.00 0.00 0.01 0.03 0.08 0.18 0.32 0.48 0.59 0.66 0.70 0.92 1.21 1.15 0.97 0.92 0.85 0.77 0.77 0.73 0.65 0.60 0.54 0.50 0.48 0.47 0.44 0.43 0.40 0.35 0.33 0.33 0.31 0.32 0.36 0.36 0.35 0.37", "r²SCAN, half a hole": "0.00 0.00 0.00 0.00 0.00 0.02 0.05 0.10 0.18 0.28 0.38 0.46 0.50 0.57 0.78 1.01 1.08 1.17 1.17 0.99 0.99 1.04 0.94 0.85 0.77 0.72 0.70 0.68 0.63 0.59 0.58 0.52 0.46 0.43 0.39 0.37 0.41 0.41 0.39 0.42 0.44", "LAK, whole hole": "0.00 0.00 0.00 0.00 0.00 0.01 0.04 0.11 0.22 0.35 0.48 0.57 0.60 0.68 1.01 1.26 1.10 0.90 0.86 0.78 0.74 0.75 0.66 0.59 0.55 0.50 0.49 0.48 0.46 0.43 0.43 0.39 0.34 0.33 0.32 0.31 0.33 0.35 0.33 0.34 0.37"}, "peaks_in_eV_(and_Mb)": {"r²SCAN, whole hole": "535.6 (1.23)", "r²SCAN, half a hole": "536.7 (1.20), 538.4 (1.04)", "LAK, whole hole": "535.5 (1.26)"}, "edge_eV": {"r²SCAN, whole hole": 532.26, "r²SCAN, half a hole": 532.37, "LAK, whole hole": 532.13}, "mean_energy_eV": {"r²SCAN, whole hole": 538.77, "r²SCAN, half a hole": 539.27, "LAK, whole hole": 538.71}}, "absorption_with_the_defect": {"cross-section_in_Mb_at_every_0.5_eV_from_528_eV": {"r²SCAN, whole hole": "0.00 0.00 0.00 0.00 0.00 0.00 0.00 0.00 0.02 0.06 0.14 0.24 0.36 0.54 0.77 1.03 1.27 1.31 1.20 1.11 1.20 1.23 1.07 0.92 0.81 0.66 0.53 0.45 0.41 0.38 0.34 0.33 0.34 0.37 0.40 0.43 0.43 0.35 0.30 0.30 0.32", "r²SCAN, half a hole": "0.00 0.00 0.00 0.00 0.00 0.00 0.00 0.01 0.03 0.06 0.10 0.16 0.23 0.32 0.39 0.47 0.62 0.89 0.99 1.01 1.19 1.34 1.43 1.58 1.45 1.13 0.83 0.69 0.65 0.57 0.48 0.45 0.46 0.46 0.49 0.56 0.52 0.42 0.37 0.36 0.37", "LAK, whole hole": "0.00 0.00 0.00 0.00 0.00 0.00 0.00 0.00 0.03 0.08 0.17 0.27 0.40 0.58 0.78 1.01 1.21 1.23 1.16 1.13 1.19 1.17 1.01 0.87 0.77 0.62 0.49 0.42 0.40 0.38 0.34 0.33 0.35 0.39 0.41 0.43 0.41 0.34 0.29 0.30 0.32"}, "peaks_in_eV_(and_Mb)": {"r²SCAN, whole hole": "536.3 (1.32), 538.3 (1.25), 545.7 (0.44)", "r²SCAN, half a hole": "539.6 (1.58), 545.6 (0.56)", "LAK, whole hole": "536.3 (1.24), 538.2 (1.20), 545.6 (0.43)"}, "edge_eV": {"r²SCAN, whole hole": 533.55, "r²SCAN, half a hole": 534.09, "LAK, whole hole": 533.4}, "mean_energy_eV": {"r²SCAN, whole hole": 539.23, "r²SCAN, half a hole": 540.14, "LAK, whole hole": 539.19}}, "change_from_the_perfect_film_eV": {"edge": {"r²SCAN, whole hole": 1.29, "r²SCAN, half a hole": 1.72, "LAK, whole hole": 1.26}, "mean energy": {"r²SCAN, whole hole": 0.46, "r²SCAN, half a hole": 0.87, "LAK, whole hole": 0.48}}, "run_times": ["r²SCAN ground state, with core levels and field gradients, in VASP, 2 runs (168 to 169 atoms): 632 to 655 s each on 16 vCPUs (AMD EPYC, Intel Xeon).", "r²SCAN single point with a core hole, and its absorption at that density, in VASP, 2 runs (168 to 169 atoms): 2,138 to 2,171 s each on 16 vCPUs (AMD EPYC, Intel Xeon).", "r²SCAN single point with half a core hole, and its absorption at that density, in VASP, 2 runs (168 to 169 atoms): 2,461 to 2,614 s each on 16 vCPUs (Intel Xeon).", "LAK single point with a core hole, and its absorption at that density, in VASP, 2 runs (168 to 169 atoms): 2,945 to 3,293 s each on 16 vCPUs (AMD EPYC, Intel Xeon).", "LAK ground state, with core levels and field gradients, in VASP, 2 runs (168 to 169 atoms): 850 to 974 s each on 16 vCPUs (AMD EPYC)."]}